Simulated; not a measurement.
{"molecule": "WF(NH2)", "what": "The cross section and rate for the ionisation of amidofluorotungsten by electrons, with its polarisability, in the gas", "formula": "H2FNW", "ligands": {"NH2": "amido"}, "about": "Each species is calculated as one molecule in vacuum, in its lowest form found. Molecules are chosen to fill series, and some have never been made.", "series": ["The ions of MF(NH2), in the gas", "The ions of W(NH2)X, in the gas", "The ions of WFX, in the gas", "The ions of WFₙ(NH2), in the gas", "The ions of WF₂₋ₙ(NH2)ₙ, in the gas"], "method": {"structure": "The lowest form found of the neutral, a triplet, from starts that the learned potential OrbMol-v2 proposed. It was relaxed in ωB97X-D3(BJ), in PySCF.", "cross_section": "The binary-encounter-Bethe (BEB) model of Kim and Rudd (Phys. Rev. A 50, 3954), a formula with no fitted constant, on the binding and kinetic energies of Hartree–Fock orbitals from PySCF 2.15.1. Those are in def2-TZVP. The level with the largest share (98%) of the orbital that ωB97X-D3(BJ)'s ion lacks is moved to ωB97M-V's vertical ionisation energy, as is any that lies above that, and the others keep Hartree–Fock's energies, which are often too deep. The rates depend strongly on those levels, so they're rougher than the peak. It's the total over all the ions that a collision gives, but leaves out excitation followed by autoionisation. Orbitals of like energies are listed together. Atoms beyond Ne have that basis uncontracted, and SBKJC core potentials, after Huo and Kim (Chem. Phys. Lett. 319, 576). Ionisation from those cores is left out.", "on_G₀W₀'s_levels": "The same sum, on ωB97X-D3(BJ)'s orbitals in that basis, with their binding energies from PySCF's G₀W₀ (density-fitted, by analytic continuation), and with no level moved. Each estimates a band of the photoelectron spectrum, without spin–orbit coupling, though beyond about 20 eV a real band often breaks up into satellites. Levels that DFT puts deeper than 40 eV only keep DFT's energies, and are marked so. A level's make-up is Löwdin's, in the free atoms' orbitals. Each spin has levels of its own, which only roughly stand for the ion's multiplets.", "dipole_and_polarisability": "ωB97M-V without its VV10 term, in PySCF, with all electrons in x2c-TZVPPall and diffuse functions. The polarisability is the electronic part alone, from the dipole in small static fields."}, "checks_against_measurements": ["On 1 measured peak cross section of a transition metal's compound, BEB on Hartree–Fock's levels is off by 0.30 Å² (2.0%), but that is too few to judge. BEB on G₀W₀'s levels is off by 9.7%.", "The rates, and the cross sections away from the peak, aren't checked.", "On 23 measured first photoelectron bands of transition metals' compounds (mostly closed shells), G₀W₀ is off by a mean of 0.25 eV (2.6%) and at most 0.7 eV, which passes the limit of 5% that was set beforehand. Their deeper levels aren't checked.", "On 16 measured polarisabilities (of hydrides, halides, three metallocenes and OsO4), ωB97M-V is off by a mean of 0.31 Å³ (3.6%), which passes the limit of 6% that was set beforehand, as do its trends. It had no case like this one, so this counts as unchecked."], "doubts": ["Some of these results are doubtful; see the notes after them."], "vertical_ionisation_energy_eV": {"ωB97M-V": 7.77, "PBE0-D3(BJ)": 7.39, "r²SCAN-D4": 7.18, "B2GP-PLYP-D3(BJ)": 7.6, "CCSD(T)": 7.57}, "Hartree–Fock_orbitals_[binding_eV,kinetic_eV,electrons]": [[6.6, 18.6, 1, "moved to the ionisation energy"], [9.2, 27.8, 1], [10.6, 47.0, 2], [12.0, 37.9, 1], [12.6, 40.2, 1], [15.7, 55.5, 2], [17.3, 78.7, 4], [18.2, 55.4, 2], [19.3, 54.7, 2], [31.2, 51.6, 2], [41.8, 106.1, 2], [51.8, 51.0, 2], [54.6, 50.1, 1], [56.3, 49.6, 3], [93.6, 37.1, 1], [96.0, 36.4, 1], [423.9, 601.9, 2], [714.9, 1013.4, 2]], "BEB_cross_section_Å²": {"8 eV": 0.0374, "10 eV": 0.441, "12 eV": 1.04, "15 eV": 2.08, "20 eV": 3.67, "30 eV": 6.03, "50 eV": 7.88, "70 eV": 8.35, "100 eV": 8.23, "200 eV": 6.75, "500 eV": 4.11, "1000 eV": 2.53}, "its_peak": {"eV": 78, "Å²": 8.37}, "BEB_rate_coefficient_for_Maxwellian_electrons_m³_per_s": {"kT = 2 eV": {"value": 5.4e-16, "with_the_methods'_highest_and_lowest_ionisation_energies": [5.4e-16, 7.3e-16]}, "kT = 3 eV": {"value": 3.1e-15, "with_the_methods'_highest_and_lowest_ionisation_energies": [3.1e-15, 3.8e-15]}, "kT = 5 eV": {"value": 1.5e-14, "with_the_methods'_highest_and_lowest_ionisation_energies": [1.5e-14, 1.7e-14]}, "kT = 10 eV": {"value": 6.6e-14, "with_the_methods'_highest_and_lowest_ionisation_energies": [6.6e-14, 7e-14]}}, "on_G₀W₀'s_levels": {"G₀W₀_levels_[binding_eV,kinetic_eV,electrons,make-up]": [[7.0, 22.1, 1, "62% W 6s, 34% W 5d"], [8.4, 45.4, 2, "96% W 5d"], [8.5, 25.4, 1, "58% W 6s, 37% W 5d"], [11.5, 41.5, 2, "82% N 2p"], [14.2, 65.6, 2, "44% N 2p, 42% F 2p"], [15.2, 78.1, 4, "86% F 2p"], [16.4, 63.2, 2, "48% F 2p, 29% N 2p"], [17.9, 41.3, 2, "57% N 2p, 24% H 1s"], [27.2, 52.4, 2, "62% N 2s, 28% H 1s"], [35.8, 107.7, 2, "90% F 2s"], [47.9, 50.8, 2, "100% W 5p", "DFT's"], [50.0, 49.9, 4, "97% W 5p", "DFT's"], [85.1, 37.3, 2, "98% W 5s", "DFT's"], [392.8, 601.4, 2, "100% N 1s", "DFT's"], [673.6, 1012.9, 2, "100% F 1s", "DFT's"]], "BEB_cross_section_Å²": {"8 eV": 0.204, "10 eV": 1.01, "12 eV": 1.91, "15 eV": 3.19, "20 eV": 5.25, "30 eV": 7.88, "50 eV": 9.81, "70 eV": 10.2, "100 eV": 9.92, "200 eV": 7.99, "500 eV": 4.79, "1000 eV": 2.94}, "its_peak": {"eV": 72, "Å²": 10.2}, "BEB_rate_coefficient_for_Maxwellian_electrons_m³_per_s": {"kT = 2 eV": 1.1e-15, "kT = 3 eV": 5.3e-15, "kT = 5 eV": 2.3e-14, "kT = 10 eV": 9e-14}, "agreement": "Its first level, at 6.97 eV, is 7% below ωB97M-V's vertical ionisation energy without its spin–orbit shift. Its peak is 22% above that on Hartree–Fock's levels, and its rate at kT = 3 eV is 72% above theirs."}, "in_ωB97M-V": {"dipole_moment_D": 3.24, "mean_polarisability_Å³": 9.56}, "atoms_in_ωB97X-D3(BJ)_Å": "W 0.000 0.000 0.000; F 1.598 -0.744 -0.562; N -1.823 -0.089 0.517; H -2.559 -0.766 0.640; H -2.162 0.852 0.741", "notes_on_the_results": {"doubts": ["The methods disagree on the spin of WF(NH2): the quintet is lower in PBE0-D3(BJ) and r²SCAN-D4, by up to 0.37 eV. The relaxed WF(NH2) is taken as the triplet in every method.", "The methods disagree on the spin of WF(NH2): the singlet is lower in r²SCAN-D4, by up to 0.10 eV. The relaxed WF(NH2) is taken as the triplet in every method."]}, "run_times": ["ωB97X-D3(BJ) relaxations of a neutral species, with its vibrations, and its single points in four functionals and with spin–orbit coupling, and its ions at that structure, its Hartree–Fock orbitals and its dipole in small fields, in PySCF (5 atoms): 1,052 s on 4 vCPUs (AMD EPYC).", "ωB97X-D3(BJ) single points of a neutral and its cation, with the neutral's Hartree–Fock orbitals and G0W0 levels, in PySCF (5 atoms): 26 s on 4 vCPUs (AMD EPYC)."]}